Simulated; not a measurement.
{"series": "Scattering at the faces of PdAl (B20), flat and bare", "what_changes": "the face", "about": "These values are gathered from the members' own records, and the series may have further members that aren't given here. A pair of members is compared in the methods that have both. The methods disagree on it if two put it in opposite orders, each by more than any stated margin, and it's otherwise too close to tell if one is within that margin. Signs are counted likewise. A percentage is null where the mean size is within the margin. Agreement between methods doesn't show that they're right.", "quantities": [{"quantity": "drift_lost", "methods_and_checks": ["Plane-wave PAW DFT in the DFT code gave the probabilities with which the face reflects each Bloch state at the Fermi level of a half-infinite crystal into each other one. Boltzmann's equation then gave what that costs a current along the face, with the crystal's own band velocities and one mean free path for all states. Nothing is fitted. Each face is flat, and was relaxed in r²SCAN in its smallest repeat. All methods share those structures. Faces and their endings were chosen by their geometry, and not by their energies. drift_lost is 0 for a face that keeps every electron's velocity along it, and 1 for a diffuse one, and it passes 1 where electrons are turned back. One minus it is the specularity that gives a thick film the same resistivity under Fuchs' boundary condition on this crystal's own Fermi surface. That isn't the one that the free-electron formula would fit, nor the share that keeps its wavevector. The added resistivity times the thickness is for one such face on a film that is much thicker than the mean free path, and doesn't depend on that path. Both are means over the current's directions in the face, unless one is named. A point defect's cross-section is the rise in drift_lost over the flat bare face's, times the area for each defect. The atoms are frozen. Left out are roughness on scales beyond the cell, any conduction by surface states or by a covering layer itself, collisions while an electron lingers at the face, and a thin film's own quantised bands. This method missed its lab check. The main method differed from 14 measured rises in resistivity of thin single-crystal films, of 6 elemental metals, by a factor of 1.8 on average (all too low), with a guessed roughness or cover and the other face diffuse. In the one magnet it was over fourfold too low. It differed from 12 measured effects of covering or roughening a face by a factor of 2.0 on average, and on differences between one metal's covers did hardly better than predicting none. Nearly all of those measurements are from one laboratory. No compound has a firm check. Earlier calculations of scattering at faces missed too. For adsorbates in eight small cells, a cutoff of 570 eV, a thicker slab and a denser self-consistent mesh each moved drift_lost by at most 1.5%, four times the summed k-points by at most 3% (but one bare face's by 7%), and a deeper and finer relaxation by at most 6%. Cells 1.5 times as wide moved it by at most 3% for four rough faces and by +13% for an oxidised one, and raised four lone adsorbates' cross-sections by 0 to 23%. A smearing of 0.2 eV can itself change a face's reflections. Quantum wave packets, in tight-binding models fitted to DFT, were run on wide unrelaxed films 4 to 10 nm thick, with a lifetime of 15 fs. Their rise over the bulk's resistivity was the following multiple of this model's for the same finite film: 1.07 to 1.4 for rough Cu(111) and Cu(100), 1.4 to 1.6 for rough Rh(111), 1.6 to 2.4 for rough Mo(100), 0.8 to 0.9 for flat Cu(111), 1.2 to 1.3 for flat Rh(111), and 1.6 to 1.9 for flat Mo(100). On flat Cu(100) they gave a rise of 2 to 4%, where this model gives under 0.5%."], "members": [{"member": "PdAl(100), ending in Al and Pd that lies 0.96 Å above the next layer, of Al and Pd", "note": "This chiral structure can have topological surface states, whose own conduction is left out, so its thin films may be far less resistive than these values suggest. Its values are averaged over the thermal window at 300 K, and aren't the Fermi level's alone. With one lifetime in place of one path, its drift_lost in r²SCAN is 0.42.", "r²SCAN": 0.363, "PBEsol": 0.362, "LAK": 0.365}, {"member": "PdAl(210), ending in Al and Pd that lies 0.21 Å above the next layer, of Al and Pd", "note": "This chiral structure can have topological surface states, whose own conduction is left out, so its thin films may be far less resistive than these values suggest.", "r²SCAN": 0.637, "PBEsol": 0.624, "LAK": 0.641}], "agreement": {"margin": 0.02, "all methods": {"on_each_member's_sign": {"agree": 2, "disagree": 0}, "on_each_pair's_order": {"agree": 1, "disagree": 0}}, "PBEsol against r²SCAN": {"on_each_member's_sign": {"agree": 2, "disagree": 0}, "on_each_pair's_order": {"agree": 1, "disagree": 0}, "mean_difference": -0.007, "mean_absolute_difference_as_percent_of_the_mean_size": 1.4, "mean_absolute_difference_in_changes_between_members_as_percent_of_their_mean_size": 4.4}, "LAK against r²SCAN": {"on_each_member's_sign": {"agree": 2, "disagree": 0}, "on_each_pair's_order": {"agree": 1, "disagree": 0}, "mean_difference": 0.003, "mean_absolute_difference_as_percent_of_the_mean_size": 0.6, "mean_absolute_difference_in_changes_between_members_as_percent_of_their_mean_size": 0.7}}}, {"quantity": "one face's added resistivity times the film's thickness, in µΩ cm nm", "methods_and_checks": ["Plane-wave PAW DFT in the DFT code gave the probabilities with which the face reflects each Bloch state at the Fermi level of a half-infinite crystal into each other one. Boltzmann's equation then gave what that costs a current along the face, with the crystal's own band velocities and one mean free path for all states. Nothing is fitted. Each face is flat, and was relaxed in r²SCAN in its smallest repeat. All methods share those structures. Faces and their endings were chosen by their geometry, and not by their energies. drift_lost is 0 for a face that keeps every electron's velocity along it, and 1 for a diffuse one, and it passes 1 where electrons are turned back. One minus it is the specularity that gives a thick film the same resistivity under Fuchs' boundary condition on this crystal's own Fermi surface. That isn't the one that the free-electron formula would fit, nor the share that keeps its wavevector. The added resistivity times the thickness is for one such face on a film that is much thicker than the mean free path, and doesn't depend on that path. Both are means over the current's directions in the face, unless one is named. A point defect's cross-section is the rise in drift_lost over the flat bare face's, times the area for each defect. The atoms are frozen. Left out are roughness on scales beyond the cell, any conduction by surface states or by a covering layer itself, collisions while an electron lingers at the face, and a thin film's own quantised bands. This method missed its lab check. The main method differed from 14 measured rises in resistivity of thin single-crystal films, of 6 elemental metals, by a factor of 1.8 on average (all too low), with a guessed roughness or cover and the other face diffuse. In the one magnet it was over fourfold too low. It differed from 12 measured effects of covering or roughening a face by a factor of 2.0 on average, and on differences between one metal's covers did hardly better than predicting none. Nearly all of those measurements are from one laboratory. No compound has a firm check. Earlier calculations of scattering at faces missed too. For adsorbates in eight small cells, a cutoff of 570 eV, a thicker slab and a denser self-consistent mesh each moved drift_lost by at most 1.5%, four times the summed k-points by at most 3% (but one bare face's by 7%), and a deeper and finer relaxation by at most 6%. Cells 1.5 times as wide moved it by at most 3% for four rough faces and by +13% for an oxidised one, and raised four lone adsorbates' cross-sections by 0 to 23%. A smearing of 0.2 eV can itself change a face's reflections. Quantum wave packets, in tight-binding models fitted to DFT, were run on wide unrelaxed films 4 to 10 nm thick, with a lifetime of 15 fs. Their rise over the bulk's resistivity was the following multiple of this model's for the same finite film: 1.07 to 1.4 for rough Cu(111) and Cu(100), 1.4 to 1.6 for rough Rh(111), 1.6 to 2.4 for rough Mo(100), 0.8 to 0.9 for flat Cu(111), 1.2 to 1.3 for flat Rh(111), and 1.6 to 1.9 for flat Mo(100). On flat Cu(100) they gave a rise of 2 to 4%, where this model gives under 0.5%."], "members": [{"member": "PdAl(100), ending in Al and Pd that lies 0.96 Å above the next layer, of Al and Pd", "note": "This chiral structure can have topological surface states, whose own conduction is left out, so its thin films may be far less resistive than these values suggest. Its values are averaged over the thermal window at 300 K, and aren't the Fermi level's alone. With one lifetime in place of one path, its drift_lost in r²SCAN is 0.42.", "r²SCAN": 12.79, "PBEsol": 13.08, "LAK": 12.63}, {"member": "PdAl(210), ending in Al and Pd that lies 0.21 Å above the next layer, of Al and Pd", "note": "This chiral structure can have topological surface states, whose own conduction is left out, so its thin films may be far less resistive than these values suggest.", "r²SCAN": 21.73, "PBEsol": 21.7, "LAK": 21.5}], "agreement": {"margin": 0.3, "all methods": {"on_each_member's_sign": {"agree": 2, "disagree": 0}, "on_each_pair's_order": {"agree": 1, "disagree": 0}}, "PBEsol against r²SCAN": {"on_each_member's_sign": {"agree": 2, "disagree": 0}, "on_each_pair's_order": {"agree": 1, "disagree": 0}, "mean_difference": 0.13, "mean_absolute_difference_as_percent_of_the_mean_size": 0.9, "mean_absolute_difference_in_changes_between_members_as_percent_of_their_mean_size": 3.6}, "LAK against r²SCAN": {"on_each_member's_sign": {"agree": 2, "disagree": 0}, "on_each_pair's_order": {"agree": 1, "disagree": 0}, "mean_difference": -0.195, "mean_absolute_difference_as_percent_of_the_mean_size": 1.1, "mean_absolute_difference_in_changes_between_members_as_percent_of_their_mean_size": 0.8}}}]}